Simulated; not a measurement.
{"formula": "Zr2CrFe3", "space_group": "P6_3/mmc", "property": "magnetic ground state among collinear orders", "method": {"name": "r²SCAN", "program": "dft", "known_error": "On metals of V to Ni other than oxides and halides in our tests, it told rightly whether a magnet has a net moment or is an antiferromagnet in 82 of 96, made strong magnets' net moments 14% too large on average, and gave moments to 13 of 22 that have no magnetic order. Its competing phases and elements may have used any of our builds. Put on one zero, their energies agreed within 0.13 meV per atom in nine of ten, but about one magnetic run in fifty ended in another state."}, "notes": ["The moments are spins alone, and a site's is that within a sphere whose radius is about 0.4 of its atom's shortest bond.", "r²SCAN puts the magnetic metals Cr, Fe and Co too low in energy beside many of their compounds, so one that has been made can seem unstable, most of all where that element is among its competing phases.", "Plain r²SCAN's moments in the antiferromagnetic metals that we tested were about right where the measured ones are large, but 1 to 2 μB too high where those are about 2 μB or less. Plain r²SCAN also gives moments, small or large, to many metals that have no magnetic order."], "caution": "Some of these results are doubtful; see the notes after them.", "structure": {"cell": {"a": 5.013, "c": 8.284}, "sites": [["Zr", "4f", "1/3", "2/3", 0.0638], ["Cr", "2a", 0, 0, 0], ["Fe", "6h", 0.8308, 0.6616, 0.25]], "relaxed_in": "r²SCAN", "starting_structure": "a calculated one from the Materials Project"}, "values": {"magnetic_order": "antiferromagnetic", "kind_of_order_is_decided_in_this_method": true, "net_moment_μB_per_formula_unit": 0.0, "site_moments_μB": {"Zr": [0.34, -0.34, 0.05, -0.05], "Cr": [2.26, -2.26], "Fe": [2.37, -2.37]}, "list_of_orders": [{"order": "the ground state's order (spins opposed in none of the Fe–Fe pairs at 2.46 Å, half of the Cr–Fe pairs at 2.55 Å, all of the Cr–Cr pairs at 4.14 Å, none of the Fe–Fe pairs at 4.36 Å and all at 4.40 Å)", "energy_meV_per_magnetic_atom": -31}, {"order": "spins opposed in none of the Fe–Fe pairs at 2.46 Å, half of the Cr–Fe pairs at 2.55 Å, all of the Cr–Cr pairs at 4.14 Å, none of the Fe–Fe pairs at 4.36 Å and none at 4.40 Å", "energy_meV_per_magnetic_atom": -9.1}, {"order": "spins opposed in none of the Fe–Fe pairs at 2.46 Å, half of the Cr–Fe pairs at 2.55 Å, none of the Cr–Cr pairs at 4.14 Å, none of the Fe–Fe pairs at 4.36 Å and all at 4.40 Å", "energy_meV_per_magnetic_atom": -7.3}, {"order": "Cr opposed to Fe (spins opposed in none of the Fe–Fe pairs at 2.46 Å, all of the Cr–Fe pairs at 2.55 Å, none of the Cr–Cr pairs at 4.14 Å, none of the Fe–Fe pairs at 4.36 Å and none at 4.40 Å)", "energy_meV_per_magnetic_atom": 0}]}, "ground_state": {"method": "r²SCAN", "program": "dft", "energy_above_hull_meV_per_atom": 91}, "notes_on_the_results": {"notes": ["By their coarse meshes of k-points, the list's energies can be several meV off.", "Another structure of this formula, one from the Materials Project in space group Amm2, lies 33 meV per atom below the crystal.", "Spins are parallel out to 2.47 Å, and opposed in half of the Cr–Fe pairs at 2.54 Å and in none of the Fe–Fe pairs at 2.54 Å. The spins form (001) layers 2.1 Å apart, two up and two down.", "This is the lowest state found from 28 collinear starts. The list's distances and energies, per Cr or Fe atom, are from rougher runs with fewer k-points, on the structure relaxed from parallel spins. With the two compared states relaxed and with the full k-points, this state lies 39 meV per Cr or Fe atom below the state whose large Cr and Fe spins are parallel. The list leaves out further states, from +16.5 up.", "In its magnetic order, a distortion shifts atoms by up to 0.02 Å, which is averaged out in the structure that is given."]}}